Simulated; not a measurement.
{"formula": "Ag3Bi3SnS8", "space_group": "R-3m", "property": "spin–orbit splittings at the band edges", "method": {"name": "r²SCAN with spin–orbit coupling", "program": "dft", "known_error": "In our tests on 11 semiconductors with no atom heavier than tellurium, r²SCAN's split-off energies were typically 5% under the measured ones (in Carrier and Wei, arXiv:cond-mat/0403409), while its gaps are usually too narrow, and its spin splittings have had only one test against measurement (Sakano et al., arXiv:1205.3005)."}, "notes": ["The bands, and so the gap, were made self-consistent with spin–orbit coupling, with no atom moved.", "The crystal has an inversion, which with time reversal keeps every level twofold, so no band's spins are split.", "Coordinates of k are in the reciprocal axes of the conventional cell.", "The remaining notes are on the crystal's structure and ground state.", "r²SCAN puts Cu's and Ag's filled d levels too high, so such a compound's gap is typically 0.6 to 1.1 eV too narrow, and can close.", "With spin–orbit coupling a gap in r²SCAN is usually too narrow, so it needn't be nearer the real one than the gap without."], "caution": "Some of these results are doubtful; see the notes after them.", "structure": {"cell": {"a": 7.962, "c": 19.09}, "sites": [["Ag", "9d", 0.5, 0, 0.5], ["Bi", "9e", 0.5, 0, 0], ["Sn", "3a", 0, 0, 0], ["S", "6c", 0, 0, 0.2481], ["S", "18h", 0.1522, 0.8478, 0.0801]], "relaxed_in": "r²SCAN", "starting_structure": "a calculated one from the Alexandria database"}, "values": {"r²SCAN_gap_without_the_coupling_eV": 0.72, "r²SCAN_gap_with_the_coupling_eV": 0.48, "valence_top_at": "zone-boundary point k = (0, 0.5, 1)", "conduction_bottom_at": "Γ", "valence_spin_splitting_meV": 0, "valence_spin_splitting_coefficient_α_eV_Å": 0, "conduction_spin_splitting_meV": 0, "conduction_spin_splitting_coefficient_α_eV_Å": 0}, "ground_state": {"method": "r²SCAN", "program": "dft", "energy_above_hull_meV_per_atom": 8, "magnetic_order": "none"}, "notes_on_the_results": {"notes": ["In so narrow a gap the coupling may have inverted the bands, which this calculation doesn't check.", "Without the coupling, neither edge is a threefold level that lies clear of the other bands, so no split-off energy is given."]}, "run_times": {"this_property": ["r²SCAN+SOC single point with band energies (15 atoms, 50 k-points, with a search for the band edges over many further k-points): 15 s on 16 vCPUs (AMD EPYC)."]}}